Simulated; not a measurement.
{"title": "Br₂ breaking the Ge–Ge back bond of (*Ge)₂(*GeH)GeBr, on Ge(100)-(2×1), with one H on each dimer atom", "sort": "cleavage of a back bond", "process": "chemical etching, by neutral molecules or atoms in a vacuum, with no ions, light or solvent", "equation": "(*Ge)₂(*GeH)GeBr + Br₂(g) → (*Ge)(*GeH)GeBr₂ + *GeBr", "notation": "A star marks an atom that is bound to the rest of the solid, a dot a dangling bond, and (g) one molecule or atom in the gas.", "surface": "Ge(100)-(2×1), with one H on each dimer atom. On the reacting Ge atom, Br took the place of H.", "molecules": ["Br₂, bromine"], "series": [{"series": "A molecule breaks one of a surface atom's bonds (the proton's relay: none; the surface: Ge(100)-(2×1), with one H on each dimer atom; the site: 1; the bond: to *Ge (a back bond); the atom's end groups: Br; the atom's bonds to the solid: 3)", "what_changes": "the etchant", "here": "Br₂"}, {"series": "A molecule breaks one of a surface atom's bonds (the etchant: Br₂; the proton's relay: none; the surface: Ge(100)-(2×1), with one H on each dimer atom; the site: 1; the atom's end groups: Br; the atom's bonds to the solid: 3; the kind of bond: one to the solid)", "what_changes": "the bond", "here": "to *Ge (a back bond)"}, {"series": "A molecule breaks one of a surface atom's bonds (the etchant: Br₂; the proton's relay: none; the surface: Ge(100)-(2×1), with one H on each dimer atom; the site: 1; the bond: to *Ge (a back bond); the atom's bonds to the solid: 3)", "what_changes": "the atom's end groups", "here": "Br"}, {"series": "A molecule breaks one of a surface atom's bonds (the etchant: Br₂; the proton's relay: none; the atom's end groups: Br; the atom's bonds to the solid: 3; the kind of bond: one to the solid)", "what_changes": "the surface and its site, and where an atom has unlike bonds the one that breaks", "here": "Ge(100)-(2×1), with one H on each dimer atom; site 1; (*Ge)₂(*GeH)GeBr; bond to *Ge (a back bond)"}, {"series": "A molecule breaks one of a surface atom's bonds (the etchant: Br₂; the proton's relay: none; the surface: Ge(100)-(2×1), with one H on each dimer atom; the site: 1; the atom's end groups at first: Br; the kind of bond: one to the solid; the earlier steps' gas: HBr)", "what_changes": "the number of earlier steps on that atom, and where an atom has unlike bonds the one that breaks", "here": "0, (*Ge)₂(*GeH)GeBr, bond to *Ge (a back bond)"}, {"series": "A molecule breaks one of a surface atom's bonds (the etchant: X₂; the proton's relay: none; the surface: Ge(100)-(2×1), with one H on each dimer atom; the site: 1; the bond: to *Ge (a back bond); the atom's end groups: X; the atom's bonds to the solid: 3)", "what_changes": "the halogen X", "here": "Br"}], "method": {"slab": "The slab was cut from the bulk crystal, with 7 atomic layers and an H-capped back. The lowest 2 layers and their H are held. For this record DFT relaxed all but the 32 held atoms of the slab's 80 (Ge₅₆H₂₃Br), in a periodic cell of 11.31 by 11.31 Å at 90° (1.28 nm²) that is 25 Å high. The cell's sides and the held atoms' places were set beforehand, with our DFT code, another plane-wave PAW code.", "dft": "Plane-wave PAW DFT in VASP 6.6.1, with a cutoff of 500 eV, a 2×2 mesh of k-points shifted from Γ by 0.5 and 0.5 of a step, Gaussian smearing of 0.01 eV and a dipole correction. Each gas is one molecule in a box, at the same cutoff. The PAW datasets are VASP's Br_GW, Ge_GW, Ge_d and H_GW, whose projectors are applied in real space on slabs. Of an element's two, the one with the d shell as valence is for its atoms in the bonds that the search named, those that leave, those bound to N, O or F before the step, and a gas's. Structures were converged on r²SCAN+rVV10's own forces, to 0.03 eV/Å unless a doubt says otherwise, by our optimiser, in which a learned potential only chooses the next point. Each energy is then a single point from a fresh start, with its total moment held at a whole number. Where a closed shell on a slab had orbitals that polarise easily, or a narrow gap, a start with opposed moments was tried too, and a triplet if that won, if the gap was narrow or, in r²SCAN+rVV10, if one atom had filled and empty levels close together. A molecule with a small gap was tried at other total moments. Other methods began from r²SCAN+rVV10's moments, and on a slab kept an open shell's total. The lowest state is given, and that search can miss a lower one. The values in HSE06-D3(BJ), rev-vdW-DF2 and RPBE are such single points on r²SCAN+rVV10's structures, and not those methods' own minima or saddles. RPBE has no dispersion term, so can put a state that dispersion binds, as it does a large adsorbed molecule, far too high. Short launches in RPBE start each run, seed its spins, and print the charges of r²SCAN+rVV10's orbitals, which they then hold still. Their energies and forces, of which VASP can warn, aren't used. HSE06's exact exchange is on VASP's coarser grid (PRECFOCK = Fast), which by an estimate puts about 1% of such cases off by 0.02 to 0.05 eV, or over 10% of a small value.", "search": "Paths were searched with the potential PET-MAD (PET-MAD-S 1.6, learned from r²SCAN without spin), with D3(BJ) added. From 2 choices of reacting atoms it relaxed 80 poses with the bonds half made, tried to climb from 14 of them to saddles, and drove the bonds from 26 other starts, and found 0 paths. A path, or another reaction altogether, may exist. Beside those counts, a second search from 33 new starts, with another learned potential, offered DFT no further path. Paths that begin after some other reaction were refused. That was so for 8 of the first search's tries, so another reaction may come first. Products with no other broken bond were also sought from every side of the bond. A further try sought open lines along which to lead the etchant to the bond, but none looked promising in PET-MAD, so DFT followed none.", "zero_point_terms": "They are harmonic, from the vibrations of 12 atoms at and around the reacting bonds, with all the others held. DFT's are from central differences of 0.03 Å, which soften the turning of an X–H, so that a free H₂'s or HF's reads up to about 200i cm⁻¹. "}, "known_errors": ["Where 17 saddles from the same search were set against experiments, mostly for small molecules on silicon and metals, r²SCAN+rVV10's energy from the gas was off by 0.38 eV on average (70% of their mean size), and too low in 16. Against seven measured activation energies of eliminations from silanes, halodisilanes and germanes in the gas, r²SCAN+rVV10 with zero-point terms was off by 0.18 eV on average (8%), and missed our mark on the changes between like reactions (0.28 eV off, or about 100% of their mean size). On those molecules ωB97M-V (7%) and CCSD(T) (5%) met our marks. The highest step of one atom's removal didn't predict the measured activation energies of eight whole etches of Si and SiO₂, and missed our mark. Three of those, all by halogens or their atoms, had a stage for which no path to a stable product was found, and the other five were off by 0.8 eV on average (about 80%). These checks, and any counts of repeated searches, are from calculations in our DFT code, another code. The quickest 26 of 28 steps that were searched afresh in both codes had the same sort of outcome, though in one a search found only a part of the path. Their r²SCAN+rVV10 barriers and other energies differed by a mean 0.018 eV (under 2%), and by at most 0.05 eV but for two reaction energies (0.13 and 0.28 eV), whose searches probably found different products. The other 2 weren't compared.", "In a random 44 steps with a whole barrier, a harder search from another seed moved that by a mean 0.04 eV (3%), and lowered no highest saddle by over 0.05 eV, but in two it found only a barrier 0.3 or 0.5 eV (5 or 48%) higher. Of eight with a partial or stray path, it lowered one by 1.05 eV (75% of those barriers' mean). Of 11 with no barrier, it gave a saddle in one. ", "Energies are electronic ones, extrapolated to no smearing, with no zero-point, thermal or entropy terms and no spin–orbit coupling. They hold for this slab and coverage, and the slab's size wasn't varied for this case."], "doubts": ["In this step both of the molecule's halves form new bonds. A step in which one atom is taken and the rest escapes as a radical wasn't searched, and may be easier."], "reacting_bonds": {"mechanism_searched": "The reacting Ge atom gains Br, and the Ge atom from which it parts gains Br.", "where_the_product's_search_began": "directly", "bonds_to_form": ["Ge49–Br81", "Ge41–Br82"], "bonds_to_break": ["Br81–Br82", "Ge49–Ge41"]}, "outcome": "No path for this step was found, so the barrier is unknown. The search ended thus: “The search with the potential found no path.” The product is the lowest that a separate search with the potential found, relaxed by DFT.", "values": [{"quantity": "barrier", "definition": "No path was found.", "eV": null}, {"quantity": "reaction energy", "definition": "The energy of the surface after the step less that of the reactants apart. It's negative where the step releases energy.", "eV": {"r²SCAN+rVV10": -1.08, "HSE06-D3(BJ)": -1.07, "rev-vdW-DF2": -1.12, "RPBE": -0.07}, "agreement": "The slab's 3 methods with dispersion agree on the sign, and span 0.05 eV, or 5% of r²SCAN+rVV10's value. RPBE, without dispersion, has the same sign as r²SCAN+rVV10.", "zero_point_term_to_add_eV": {"r²SCAN+rVV10": 0.01}}], "states": {"about": "All of these are r²SCAN+rVV10's, unless a key names another method. An atom's number is its place in the cell, and a bonded neighbour is any atom within about 1.3 times the sum of the covalent radii, which at a saddle can be a mere contact. Energies count from the surface before the step, with any arriving gas far away. Stiff vibrations are the harmonic ones above 1300 cm⁻¹, of the atoms around the reacting bonds alone. A slab's gap and edges are those of the whole thin slab at its k-points, surface states and underside included, so they aren't the material's own. Those points omit Γ, so they can overstate even the slab's gap, and serve only to compare states. Where a molecule has no bound empty level, its LUMO is a state of its box. The dipole is the whole cell's, and is positive where its positive end is on top. Bader's charges are left out where their basins were doubtful, and on a slab with covalent bonds between like atoms, where their signs can mislead. Hirshfeld's are on another scale, and are usually several times smaller. ", "in_order": [{"state": "the surface before the step", "is": "a minimum", "lengths_Å": {"Ge49–Ge41": 2.45}, "stiff_vibrations_per_cm": [2089, 2091], "bonded_neighbours_Å": {"Ge41": "Ge56 2.45, Ge49 2.45, Ge36 2.45, Ge33 2.48", "Ge49": "Br80 2.35, Ge41 2.45, Ge42 2.45, Ge52 2.51"}, "hirshfeld_charges_e": {"Ge41": -0.01, "Ge49": 0.08}, "gap_eV": {"r²SCAN+rVV10": 1.39, "HSE06-D3(BJ)": 1.75}, "band_edges_from_the_vacuum_eV": {"r²SCAN+rVV10": {"highest_filled": -5.21, "lowest_empty": -3.82}, "HSE06-D3(BJ)": {"highest_filled": -5.41, "lowest_empty": -3.65}}, "dipole_e_Å": -0.23}, {"state": "the arriving gas", "is": "a molecule of Br₂", "lengths_Å": {"Br81–Br82": 2.29}, "bonded_neighbours_Å": {"Br81": "Br82 2.29", "Br82": "Br81 2.29"}, "hirshfeld_charges_e": {"Br81": 0.0, "Br82": 0.0}, "homo_lumo_gap_eV": {"r²SCAN+rVV10": 2.64, "HSE06-D3(BJ)": 3.7}}, {"state": "the surface after the step", "is": "a minimum", "energy_eV": -1.08, "lengths_Å": {"Ge49–Br81": 2.39, "Ge41–Br82": 2.44, "Br81–Br82": 3.41, "Ge49–Ge41": 3.94}, "stiff_vibrations_per_cm": [2086, 2113], "bonded_neighbours_Å": {"Ge41": "Br82 2.44, Ge33 2.44, Ge56 2.45, Ge36 2.52", "Ge49": "Br80 2.35, Br81 2.39, Ge52 2.45, Ge42 2.69", "Br81": "Ge49 2.39", "Br82": "Ge41 2.44"}, "hirshfeld_charges_e": {"Ge41": 0.09, "Ge49": 0.16, "Br81": -0.11, "Br82": -0.07}, "gap_eV": {"r²SCAN+rVV10": 1.16, "HSE06-D3(BJ)": 1.52}, "band_edges_from_the_vacuum_eV": {"r²SCAN+rVV10": {"highest_filled": -5.53, "lowest_empty": -4.37}, "HSE06-D3(BJ)": {"highest_filled": -5.72, "lowest_empty": -4.21}}, "dipole_e_Å": -0.44}]}, "structures": {"about": "Positions in Å of the reacting groups and the atoms that hold them, with the vacuum along +z. The minima and saddles are r²SCAN+rVV10's. The slab is periodic in its plane, so two bonded atoms may be printed a cell apart.", "the surface before the step": "Ge33 2.82 5.66 12.72; Ge36 5.66 2.82 12.46; Ge41 4.30 4.15 14.00; Ge42 7.17 7.01 14.00; Ge49 6.20 5.12 15.21; Ge52 7.97 3.34 15.29; Ge56 3.36 2.30 15.29; Br80 5.59 5.73 17.40", "the surface after the step": "Ge33 2.68 5.66 12.55; Ge36 5.71 2.97 12.62; Ge41 3.98 4.19 14.00; Ge42 7.24 6.86 14.28; Ge49 7.21 4.92 16.14; Ge52 8.50 3.00 15.34; Ge56 3.26 2.25 15.31; Br80 8.40 5.79 17.98; Br81 5.66 3.64 17.44; Br82 4.17 6.06 15.55"}, "run_times": ["search for the step's paths with the learned potential PET-MAD and D3(BJ), 2 runs (82 atoms): 1,133 to 4,280 s each on 16 vCPUs (AMD EPYC, Intel Xeon).", "starts for a second search with the learned potential PET-MAD and D3(BJ), 2 runs (82 atoms): 194 to 476 s each on 8 vCPUs (AMD EPYC).", "searches for saddles and their ends with a learned potential, and not DFT, 2 runs (82 atoms): 89 to 170 s each on one shared H100.", "search for the lowest product with the learned potential PET-MAD and D3(BJ) (82 atoms): 225 s on 16 vCPUs (Intel Xeon).", "single points of a molecule or a capped cluster in HSE06-D3(BJ), ωB97M-V, r²SCAN+rVV10, in a triple-zeta basis, in PySCF, 2 runs (2 to 17 atoms): 13 to 104 s each on 8 vCPUs (AMD EPYC, Intel Xeon).", "single points of a molecule or a capped cluster in HSE06-D3(BJ), ωB97M-V, r²SCAN+rVV10, in a triple-zeta basis, in PySCF (19 atoms): 190 s on 16 vCPUs (AMD EPYC).", "search for open lines to the bond with the learned potential PET-MAD and D3(BJ) (82 atoms): 464 s on 16 vCPUs (AMD EPYC).", "search for an intact product with the learned potential PET-MAD and D3(BJ) (82 atoms): 376 s on 16 vCPUs (AMD EPYC)."]}